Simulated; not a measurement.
{"formula": "C6H12CuN4OS2", "space_group": "Cc", "property": "electric field gradients and quadrupole couplings", "method": {"name": "r²SCAN+rVV10", "program": "dft", "known_error": "In our tests on 74 crystals, none a known magnet or with a U, 83 quadrupole couplings lay typically 10% from the measured ones, but small ones can be far off, and in four salts with nearly degenerate d orbitals Fe's Mössbauer splittings were mostly 1.6 to 3 times too large."}, "notes": ["The gradients are for atoms at rest. Vzz is the tensor's principal value of largest size. A coupling is the size of eQVzz/h, for the isotope's tabulated quadrupole moment Q (Stone, IAEA, INDC(NDS)-0833, 2021). A site's number counts its element's sites in the structure's order.", "The gradients are those of the magnetic state, whose order, uneven filling of the orbitals or slight distortion can give a site a gradient or an asymmetry that the structure's symmetry forbids. Where it makes a site's atoms differ, the largest is given. An NQR line leaves out the hyperfine field of that order, which would split it.", "Our tests had no ²H, and no ¹⁴N in a molecule. Where water or a CH₃, NH₃ or NH₄ group turns, a measured coupling is an average, and can be far smaller.", "The remaining notes are on the crystal's structure and ground state.", "r²SCAN binds monovalent Cu in oxides too weakly against divalent Cu and the metal, by about 0.1 eV for each Cu atom in our test against measurement. So it makes Cu₂O unstable against CuO and Cu, though the real one is stable.", "Without a U, the gap in r²SCAN+rVV10 of a compound with moments on an open d shell can be several times too narrow.", "r²SCAN+rVV10 can choose the wrong magnetic order, or give one to a crystal that really has none."], "caution": "Some of these results are doubtful; see the notes after them.", "structure": {"cell": {"a": 7.201, "b": 14.312, "c": 10.845, "beta": 95.77}, "sites": [["Cu", "4a", -0.0054, 0.1564, -0.0015], ["C", "4a", 0.0531, 0.2199, 0.2728], ["C", "4a", 0.0697, 0.0162, 0.8168], ["C", "4a", 0.0658, 0.2771, 0.799], ["C", "4a", 0.093, 0.1801, 0.7479], ["C", "4a", 0.2168, 0.4871, 0.5853], ["C", "4a", 0.2532, 0.0072, 0.8968], ["O", "4a", 0.2256, 0.041, 0.0172], ["N", "4a", 0.03, 0.199, 0.1677], ["N", "4a", 0.1144, 0.2713, 0.9345], ["N", "4a", 0.3133, 0.4387, 0.5326], ["N", "4a", 0.4952, 0.3877, 0.3211], ["H", "4a", 0.0434, 0.175, 0.6494], ["H", "4a", 0.0869, -0.0038, 0.7212], ["H", "4a", 0.0749, 0.3291, 0.9806], ["H", "4a", 0.152, 0.3282, 0.7558], ["H", "4a", 0.2415, 0.1629, 0.758], ["H", "4a", 0.2563, 0.2657, 0.9528], ["H", "4a", 0.2925, 0.0668, 0.4007], ["H", "4a", 0.3356, 0.0247, 0.073], ["H", "4a", 0.3653, 0.0465, 0.8593], ["H", "4a", 0.3569, 0.3898, 0.2881], ["H", "4a", 0.4199, 0.2015, 0.282], ["H", "4a", 0.4668, 0.4698, 0.8518], ["S", "4a", 0.0839, 0.4445, 0.1585], ["S", "4a", 0.0893, 0.2507, 0.4172]], "relaxed_in": "r²SCAN+rVV10", "starting_structure": "a measured one from the Crystallography Open Database"}, "values": {"sites": {"Cu": {"Vzz_1e21_V_per_m2": -8.85, "asymmetry": 0.39, "Vzz_axis": "at 84° to its shortest bond (to N)", "isotope": "63Cu", "quadrupole_coupling_size_MHz": 47.1, "highest_NQR_line_MHz": 24.1}, "C1": {"Vzz_1e21_V_per_m2": -3.14, "asymmetry": 0.09}, "C2": {"Vzz_1e21_V_per_m2": 3.04, "asymmetry": 0.24}, "C3": {"Vzz_1e21_V_per_m2": 2.9, "asymmetry": 0.27}, "C4": {"Vzz_1e21_V_per_m2": 2.8, "asymmetry": 0.27}, "C5": {"Vzz_1e21_V_per_m2": -3.11, "asymmetry": 0.04}, "C6": {"Vzz_1e21_V_per_m2": 3.87, "asymmetry": 0.17}, "O": {"Vzz_1e21_V_per_m2": -17.3, "asymmetry": 0.81, "isotope": "17O", "quadrupole_coupling_size_MHz": 10.7, "highest_NQR_line_MHz": 2.91}, "N1": {"Vzz_1e21_V_per_m2": -2.07, "asymmetry": 0.41, "isotope": "14N", "quadrupole_coupling_size_MHz": 1.02, "highest_NQR_line_MHz": 0.872}, "N2": {"Vzz_1e21_V_per_m2": -5.54, "asymmetry": 0.43, "isotope": "14N", "quadrupole_coupling_size_MHz": 2.74, "highest_NQR_line_MHz": 2.35}, "N3": {"Vzz_1e21_V_per_m2": -2.77, "asymmetry": 0.16, "isotope": "14N", "quadrupole_coupling_size_MHz": 1.37, "highest_NQR_line_MHz": 1.08}, "N4": {"Vzz_1e21_V_per_m2": -6.24, "asymmetry": 0.35, "isotope": "14N", "quadrupole_coupling_size_MHz": 3.08, "highest_NQR_line_MHz": 2.58}, "H1": {"Vzz_1e21_V_per_m2": 2.65, "asymmetry": 0.06, "isotope": "2H", "quadrupole_coupling_size_MHz": 0.183, "highest_NQR_line_MHz": 0.14}, "H2": {"Vzz_1e21_V_per_m2": 2.61, "asymmetry": 0.06, "isotope": "2H", "quadrupole_coupling_size_MHz": 0.18, "highest_NQR_line_MHz": 0.138}, "H3": {"Vzz_1e21_V_per_m2": 3.31, "asymmetry": 0.09, "isotope": "2H", "quadrupole_coupling_size_MHz": 0.229, "highest_NQR_line_MHz": 0.177}, "H4": {"Vzz_1e21_V_per_m2": 2.66, "asymmetry": 0.05, "isotope": "2H", "quadrupole_coupling_size_MHz": 0.184, "highest_NQR_line_MHz": 0.14}, "H5": {"Vzz_1e21_V_per_m2": 2.68, "asymmetry": 0.06, "isotope": "2H", "quadrupole_coupling_size_MHz": 0.185, "highest_NQR_line_MHz": 0.142}, "H6": {"Vzz_1e21_V_per_m2": 3.19, "asymmetry": 0.1, "isotope": "2H", "quadrupole_coupling_size_MHz": 0.221, "highest_NQR_line_MHz": 0.171}, "H7": {"Vzz_1e21_V_per_m2": 2.66, "asymmetry": 0.07, "isotope": "2H", "quadrupole_coupling_size_MHz": 0.184, "highest_NQR_line_MHz": 0.141}, "H8": {"Vzz_1e21_V_per_m2": 3.72, "asymmetry": 0.15, "isotope": "2H", "quadrupole_coupling_size_MHz": 0.257, "highest_NQR_line_MHz": 0.203}, "H9": {"Vzz_1e21_V_per_m2": 2.62, "asymmetry": 0.06, "isotope": "2H", "quadrupole_coupling_size_MHz": 0.181, "highest_NQR_line_MHz": 0.138}, "H10": {"Vzz_1e21_V_per_m2": 3.15, "asymmetry": 0.11, "isotope": "2H", "quadrupole_coupling_size_MHz": 0.217, "highest_NQR_line_MHz": 0.169}, "H11": {"Vzz_1e21_V_per_m2": 2.69, "asymmetry": 0.05, "isotope": "2H", "quadrupole_coupling_size_MHz": 0.186, "highest_NQR_line_MHz": 0.142}, "H12": {"Vzz_1e21_V_per_m2": 2.71, "asymmetry": 0.07, "isotope": "2H", "quadrupole_coupling_size_MHz": 0.187, "highest_NQR_line_MHz": 0.143}, "S1": {"Vzz_1e21_V_per_m2": 21.4, "asymmetry": 0.07, "isotope": "33S", "quadrupole_coupling_size_MHz": 36.0, "highest_NQR_line_MHz": 18.0}, "S2": {"Vzz_1e21_V_per_m2": 21.1, "asymmetry": 0.1, "isotope": "33S", "quadrupole_coupling_size_MHz": 35.4, "highest_NQR_line_MHz": 17.7}}}, "ground_state": {"method": "r²SCAN+rVV10", "program": "dft", "energy_above_hull_meV_per_atom": 201, "magnetic_order": "ferromagnetic", "kind_of_order_is_decided_in_this_method": false}, "notes_on_the_results": {"notes": ["By Löwdin's projections, Cu's d orbitals hold 9.32 electrons, and dxy + dx²−y² − (dxz + dyz)/2 − dz² is −0.56, with z along the axis of Vzz. These counts move charge from anions to cations, so they compare only between sites with like neighbours, and to about 0.03 electron. A positive imbalance makes Vzz more positive, but uneven p orbitals, which aren't counted, often outweigh it.", "Where the asymmetry is near 1, Vzz's sign and axis say little.", "The remaining notes are on the crystal's structure and ground state.", "Its volume ends 5% smaller than in the measured structure from which it began. The calculation leaves out thermal and zero-point expansion.", "The magnetic order is undecided, since the lowest states are too close to rank with confidence."]}, "run_times": {"this_property": ["r²SCAN+rVV10 single point with electric field gradients (52 atoms, 75 k-points, spin-polarised): 1.8 min on 16 vCPUs (Intel Xeon).", "r²SCAN+rVV10 single point (52 atoms, 75 k-points, spin-polarised): 2.9 min on 16 vCPUs (Intel Xeon).", "Together these used 74 vCPU-minutes."]}}